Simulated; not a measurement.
{"formula": "CsBaAsS4", "space_group": "Pnma", "property": "band gap under pressure", "method": {"name": "r²SCAN+rVV10, from cells of slightly less and more volume with the shape and atoms relaxed, at 0 K", "program": "dft", "known_error": "In our tests of r²SCAN on nine mostly stiff crystals without moments, the gap's dE/d ln V was on average 1.0 eV from the measured one and its dE/dP 7 meV per GPa, though a soft crystal's error per GPa can be many times that."}, "notes": ["The remaining notes are on the crystal's structure and ground state.", "The gap in r²SCAN+rVV10 is typically 20 to 30% too narrow, by our tests."], "structure": {"cell": {"a": 11.857, "b": 6.909, "c": 10.041}, "sites": [["Cs", "4c", 0.0708, 0.25, 0.1327], ["Ba", "4c", 0.1521, 0.25, 0.6015], ["As", "4c", 0.329, 0.25, 0.8836], ["S", "4c", 0.4217, 0.25, 0.0693], ["S", "4c", 0.437, 0.25, 0.7094], ["S", "8d", 0.2249, 0.5063, 0.8693]], "relaxed_in": "r²SCAN+rVV10", "starting_structure": "a measured one from the Crystallography Open Database"}, "values": {"gap_slope_with_pressure_meV_per_GPa": -88.4, "gap_slope_with_log_volume_eV": 2.14, "least_direct_gap_slope_with_log_volume_eV": 2.16, "hydrostatic_bulk_modulus_GPa": 24.2}, "ground_state": {"method": "r²SCAN+rVV10", "program": "dft", "energy_above_hull_meV_per_atom": 0, "band_gap_eV": 1.98, "magnetic_order": "none"}, "notes_on_the_results": {"notes": ["With 2% less and more volume (steps of 0.02 in ln V), and the shape and atoms relaxed, the pressure changes by +0.52 and −0.45 GPa, which is a bulk modulus of 24.2 GPa. Each 1% of volume changes a by 0.51%, b by 0.31% and c by 0.17%.", "The r²SCAN+rVV10 gap changes by −42 meV when squeezed and by +43 meV when stretched, so dE/d ln V is 2.14 eV and dE/dP is −88.4 meV per GPa.", "The gap stays direct, so the least direct gap has nearly the same slope."]}, "run_times": {"this_property": ["r²SCAN+rVV10 relaxation in a fixed cell, 8 runs (28 atoms, 54 k-points): from 23 s (3 steps) to 43 s (5 steps) on 16 vCPUs (AMD EPYC), summing to 4.2 min.", "r²SCAN+rVV10 single point with band energies, 3 runs (28 atoms, 12 k-points, bands at 21 k-points): 14 to 15 s each on 16 vCPUs (AMD EPYC), summing to 44 s.", "Together these used 79 vCPU-minutes."]}}